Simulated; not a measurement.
{"formula": "YScO3", "space_group": "P6_3cm", "property": "band gap under pressure", "method": {"name": "r²SCAN, from cells of slightly less and more volume with the shape and atoms relaxed, at 0 K", "program": "dft", "known_error": "In our tests of r²SCAN on nine mostly stiff crystals without moments, the gap's dE/d ln V was on average 1.0 eV from the measured one and its dE/dP 7 meV per GPa, though a soft crystal's error per GPa can be many times that."}, "notes": ["The remaining notes are on the crystal's structure and ground state.", "The gap in r²SCAN is typically 20 to 30% too narrow, by our tests."], "caution": "The crystal's structure or ground state is in some doubt; see the notes after the results.", "structure": {"cell": {"a": 6.168, "c": 12.178}, "sites": [["Y", "2a", 0, 0, 0], ["Y", "4b", "1/3", "2/3", 0.0382], ["Sc", "6c", 0.3337, 0, 0.2726], ["O", "2a", 0, 0, 0.2979], ["O", "4b", "1/3", "2/3", 0.2532], ["O", "6c", 0.3081, 0, 0.105], ["O", "6c", 0.3588, 0, 0.4392]], "relaxed_in": "r²SCAN", "starting_structure": "a calculated one from the Materials Project"}, "values": {"gap_slope_with_pressure_meV_per_GPa": 7.4, "gap_slope_with_log_volume_eV": -1.2, "least_direct_gap_slope_with_log_volume_eV": -1.2, "hydrostatic_bulk_modulus_GPa": 162}, "ground_state": {"method": "r²SCAN", "program": "dft", "energy_above_hull_meV_per_atom": 24, "band_gap_eV": 3.68, "magnetic_order": "none"}, "notes_on_the_results": {"notes": ["With 2% less and more volume (steps of 0.02 in ln V), and the shape and atoms relaxed, the pressure changes by +3.37 and −3.10 GPa, which is a bulk modulus of 162 GPa. Each 1% of volume changes a by 0.34% and c by 0.32%.", "The r²SCAN gap changes by +23 meV when squeezed and by −24 meV when stretched, so dE/d ln V is −1.20 eV and dE/dP is 7.4 meV per GPa.", "The gap stays direct, so the least direct gap has nearly the same slope.", "The remaining notes are on the crystal's structure and ground state.", "Another structure of this formula, one from the Materials Project in space group Pnma, lies 9 meV per atom below the crystal."]}, "run_times": {"this_property": ["r²SCAN relaxation in a fixed cell, 5 runs (30 atoms, 108 k-points): from 14 s (2 steps) to 27 s (4 steps) on 16 vCPUs (AMD EPYC), summing to 1.8 min.", "r²SCAN single point with band energies, 3 runs (30 atoms, 32 k-points, bands at 34 k-points): 11 to 16 s each on 16 vCPUs (AMD EPYC), summing to 42 s.", "Together these used 40 vCPU-minutes."]}}